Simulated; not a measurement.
{"formula": "BaCu2GeSe4", "space_group": "I222", "property": "band gap under pressure", "method": {"name": "r²SCAN+rVV10, from cells of slightly less and more volume with the shape and atoms relaxed, at 0 K", "program": "dft", "known_error": "In our tests of r²SCAN on nine mostly stiff crystals without moments, the gap's dE/d ln V was on average 1.0 eV from the measured one and its dE/dP 7 meV per GPa, though a soft crystal's error per GPa can be many times that."}, "notes": ["The remaining notes are on the crystal's structure and ground state.", "r²SCAN+rVV10 puts Cu's and Ag's filled d levels too high, so such a compound's gap is typically 0.6 to 1.1 eV too narrow, and can close."], "caution": "Some of these results are doubtful; see the notes after them.", "values": {"gap_slope_with_pressure_meV_per_GPa": -114, "gap_slope_with_log_volume_eV": 3.6, "least_direct_gap_slope_with_log_volume_eV": 3.6, "hydrostatic_bulk_modulus_GPa": 31.6}, "structure": {"cell": {"a": 6.514, "b": 7.543, "c": 8.254}, "sites": [["Ba", "2a", 0, 0, 0], ["Cu", "4j", 0, 0.5, 0.1586], ["Ge", "2c", 0, 0, 0.5], ["Se", "8k", 0.2133, 0.1788, 0.6665]], "relaxed_in": "r²SCAN+rVV10", "starting_structure": "a calculated one from the Alexandria database"}, "ground_state": {"method": "r²SCAN+rVV10", "program": "dft", "energy_above_hull_meV_per_atom": 51, "band_gap_eV": 0.27, "magnetic_order": "none"}, "notes_on_the_results": {"notes": ["With 1% less and more volume (steps of 0.01 in ln V), and the shape and atoms relaxed, the pressure changes by +0.32 and −0.31 GPa, which is a bulk modulus of 31.6 GPa. Each 1% of volume changes a by 0.07%, b by 0.52% and c by 0.41%.", "The r²SCAN+rVV10 gap changes by −37 meV when squeezed and by +35 meV when stretched, so dE/d ln V is 3.60 eV and dE/dP is −113.8 meV per GPa.", "The gap stays direct, so the least direct gap has nearly the same slope.", "Its elastic constants didn't settle whether the structure is mechanically stable, and these results are for it with its symmetry kept.", "The remaining notes are on the crystal's structure and ground state.", "Another structure of this formula, one from the Materials Project in space group P3_121, lies 40 meV per atom below the crystal."]}, "run_times": {"this_property": ["r²SCAN+rVV10 relaxation in a fixed cell, 8 runs (8 atoms, 6×6×6 k-mesh): from 9 s (3 steps) to 53 s (4 steps) on 16 vCPUs, summing to 3.0 min.", "r²SCAN+rVV10 single point with band energies, 2 runs (8 atoms, 5×5×5 k-mesh, bands at 102 k-points): 10 to 18 s each on 16 vCPUs.", "Together these used 55 vCPU-minutes."]}}